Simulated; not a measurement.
{"formula": "KHF2", "space_group": "I4/mcm", "property": "effective masses", "method": {"name": "r²SCAN without spin–orbit coupling or phonons, as the bare bands' conductivity masses, averaged over each edge's carriers at 300 K", "program": "The DFT code and BoltzTraP2 26.3.1", "known_error": "We have no test on bands as narrow as its holes', whose masses depend strongly on the functional, and whose real carriers often hop as small polarons, while in our tests the electrons' masses of 12 semiconductors were 8% off HSE06's."}, "notes": ["A carrier's mass is the harmonic mean over directions.", "The distance to the next band is the least at one k-point, among the states within 0.1 eV of the edge.", "Values are capped at 50 mₑ. A heavier mass is only rough, and the interpolation's noise can make it far too light.", "Coordinates of k are in the reciprocal axes of the conventional cell.", "The remaining notes are on the crystal's structure and ground state.", "The gap of a halide in r²SCAN is typically 25 to 35% too narrow, by our tests."], "caution": "Some of these results are doubtful; see the notes after them.", "structure": {"cell": {"a": 5.615, "c": 6.731}, "sites": [["K", "4a", 0, 0, 0.25], ["H", "4d", 0, 0.5, 0], ["F", "8h", 0.1434, 0.6434, 0]], "relaxed_in": "r²SCAN", "starting_structure": "a measured one from the Crystallography Open Database"}, "values": {"electron_mass_mₑ": 0.58, "electron_masses_by_direction_mₑ": {"in the ab plane": 0.58, "along c": 0.58}, "electron_density_of_states_mass_mₑ": 0.58, "effective_density_of_conduction_states_at_300_K_per_cm3": 1.1e+19, "conduction_bottom_at": "Γ", "distance_to_the_next_conduction_band_eV": 2.72, "hole_mass_mₑ": 6.5, "hole_masses_by_direction_mₑ": {"in the ab plane": 4.5, "along c": "over 50"}, "hole_density_of_states_mass_mₑ": 10, "effective_density_of_valence_states_at_300_K_per_cm3": 8.1e+20, "valence_top_at": "zone-boundary point k = (0, 0, 1)", "distance_to_the_next_valence_band_eV": 0.02}, "ground_state": {"method": "r²SCAN", "program": "dft", "energy_above_hull_meV_per_atom": 0, "magnetic_order": "none"}, "notes_on_the_results": {"notes": ["Holes, whose edge lies at the zone-boundary point k = (0, 0, 1): 4.47 mₑ in the ab plane and 90 along c, with a harmonic mean of 6.55. Their density-of-states mass, with all bands and valleys, is 10.1 mₑ. At the edge's own wavevector, the next band lies 0.13 eV lower. Among the states within 0.1 eV of the edge, that vertical distance falls to about 0.02 eV.", "HSE06 puts the valence top at Γ, so the holes' masses may differ from these."]}, "run_times": {"this_property": ["r²SCAN single point with band energies, 2 runs (8 atoms, 5×5×5 k-mesh): 5 s (bands at 59 k-points) and 7 s (bands at 65 k-points) on 4 vCPUs (AMD EPYC).", "r²SCAN single point with band energies, 3 runs (8 atoms, 5×5×5 k-mesh): from 4 s (bands at 320 k-points) to 8 s (bands at 286 k-points) on 16 vCPUs (AMD EPYC), summing to 19 s.", "BoltzTraP2, band interpolation and Boltzmann transport (8 atoms, 7 bands, 370 irreducible k-points): 13 s on 4 vCPUs (AMD EPYC).", "Together these used 6.7 vCPU-minutes."]}}